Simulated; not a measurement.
{"formula": "Nb3Mo7", "space_group": "C2/m", "property": "optical response and colour of a metal", "method": {"name": "r²SCAN", "program": "dft", "known_error": "In our tests on 21 metals, its reflectance near 633 nm missed the measured one by 4 percentage points in the median, but by 19 to 28 in copper, TiN and AuAl₂, and in an earlier test by 38 in VN."}, "notes": ["The spectrum is that of independent particles, without local fields or spin–orbit coupling. The free electrons' damping isn't calculated, but taken as 0.1 eV. The transitions between bands are smeared by 0.1 eV, and their lifetimes, which would smooth peaks and dips, are left out.", "A reflectance is a flat surface's at normal incidence, and the colour is that of its mirror reflection in daylight. They and ε are means over polarisations. The film is free-standing and has that mean ε, and the sunlight is AM1.5G. The sphere is far smaller than the wavelength, and a value for a range is a mean over photon energy.", "The lowest plasmon is taken as the first energy at which ε₁ rises through zero with an ε₂ under 2, or under 5 if that zero is sharp. The strongest peak of energy loss can lie far higher. Over 8 eV ε₁ often grazes zero, so the plasmon can be many eV wide, and another zero could have counted. Its energy hasn't been tested against measurement."], "structure": {"cell": {"a": 13.534, "b": 4.513, "c": 5.53, "beta": 105.75}, "sites": [["Nb", "2a", 0, 0, 0], ["Nb", "4i", 0.1993, 0, 0.7999], ["Mo", "2c", 0, 0, 0.5], ["Mo", "4i", 0.1997, 0, 0.3027], ["Mo", "4i", 0.3998, 0, 0.6004], ["Mo", "4i", 0.4014, 0, 0.1025]], "relaxed_in": "r²SCAN", "starting_structure": "a calculated one from the Alexandria database"}, "values": {"unscreened_plasma_energy_of_free_electrons_eV": 7.52, "least_unscreened_plasma_energy_over_polarisations_eV": 7.31, "polarisation_of_plasmon_and_onset": "none, as they are those of the mean ε", "lowest_plasmon_eV": 11.16, "interband_onset_eV": null, "reflectance_percent": {"450 nm": 60, "550 nm": 59, "633 nm": 59, "650 nm": 60}, "permittivity_at_633_nm": {"ε1": -1.6, "ε2": 26}, "interband_ε2": {"0.5 eV": 29, "0.75 eV": 23, "1 eV": 34, "1.25 eV": 38, "1.5 eV": 35, "2 eV": 25, "3 eV": 20, "5 eV": 21}, "plasmonic_quality_−ε1/ε2_at_633_nm": 0.06, "colour_CIELAB": {"L*": 81, "a*": -1, "b*": -1, "C*": 1}, "sunlight_absorbed_by_an_opaque_piece_percent": 33, "daylight_through_a_10_nm_film_percent": 15, "width_of_hyperbolic_range_eV": 0.0, "absorption_of_a_small_sphere_in_water_um2_per_um3": {"400 to 700 nm": 10, "700 to 1350 nm": 3.7}, "mean_interband_ε2_from_800_to_2500_nm": 32}, "ground_state": {"method": "r²SCAN", "program": "dft", "energy_above_hull_meV_per_atom": 6, "magnetic_order": "none"}, "notes_on_the_results": {"notes": ["The free electrons' plasma energy is 7.52 eV (7.7 nearly perpendicular to the bc plane, 7.6 along b and 7.3 at 9° from c). The mean ε₁ first rises through zero at 2.05 eV, but with an ε₂ of 26 that is too damped to count as a plasmon. The lowest zero that is sharp, or has little loss, is the plasmon at 11.16 eV.", "Up to 8 eV, the mean ε₂ of the transitions between bands has local peaks of 38 at 1.2 eV and 25 at 4.2 eV. It is already over 1 at 0.3 eV, the lowest energy that is looked at, so no onset is given. A clear window, in which it stays under 1 just above the plasmon, is looked for only where the plasmon lies under 5 eV.", "The absorption of a small sphere of it in water has no strong, clear peak between 0.5 and 5 eV, but rises to 23 μm² per μm³ by 5 eV. The sphere's plasmon needs ε₁ near −3.5 and a small ε₂.", "From 3.15 eV to 3.27 eV, ε₁ is negative for one polarisation and positive for another, and that is the widest of several such stretches. But to count as hyperbolic it has to be larger in size than ε₂ in both, and no such range is 0.05 eV wide. Within that stretch it comes nearest at 3.20 eV, where ε is −0.46 + 20i along a and 0.45 + 20i along b."]}, "run_times": {"this_property": ["r²SCAN single point with independent-particle optics (10 atoms, 392 k-points, 99 empty bands): 55 min on 16 vCPUs (Intel Xeon)."]}}